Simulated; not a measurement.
{"formula": "BiSeAt", "space_group": "P3m1", "property": "refractive index and optical absorption", "method": {"name": "r²SCAN with spin–orbit coupling, by independent particles, with the shift that would give HSE06's gap without the coupling, and without excitons, local fields or phonons", "program": "dft", "known_error": "In our tests it missed 15 measured gaps of compounds of Tl, Pb or Bi by 0.4 eV on average, mostly too low, and eight refractive indices were 4% too high."}, "notes": ["Each transition is smeared by 0.1 eV, which limits how well an onset is placed.", "Local fields would lower the index and the absorption most for light polarised perpendicular to its layers. In our tests on four layered semiconductors, that index less the one within the layers was 0.2 to 0.6 too high, so a large birefringence may be half the real one, and a small one many times too small or of the wrong sign.", "The remaining notes are on the crystal's structure and ground state.", "Nearly all the compounds of At from which the hull is built are copies of like elements' compounds, so a missing competing phase is likelier than usual.", "Spin–orbit coupling, left out unless a result names it, is strong in At. In our r²SCAN tests it raised four astatides' formation energies by 0.2 eV per At atom, lowered KAtF₄'s by as much, and narrowed the astatides' gaps by up to 0.9 eV.", "The ground state's two gaps alone don't show whether spin–orbit coupling has inverted the bands.", "Without spin–orbit coupling, the gap in r²SCAN+rVV10 of a compound of Pb, Bi or Po can be far wider than the real one, as it is in PbTe and Bi₂Te₃.", "With spin–orbit coupling a gap in r²SCAN+rVV10 is usually too narrow, unless the bands are inverted, so it needn't be nearer the real one than the gap without."], "values": {"refractive_index_at_long_wavelengths": 4.5, "electronic_permittivity": 20.2, "refractive_index_at_589_nm": 3.86, "refractive_index_at_589_nm_by_polarisation": {"across c": 3.78, "along c": 4.1}, "birefringence_at_long_wavelengths": 1.192, "birefringence_at_589_nm": 0.322, "abbe_number": null, "onset_of_direct_absorption_at_1_per_μm_eV": 0.49, "onset_above_band_gap_eV": 0.06, "onset_of_direct_absorption_at_10_per_μm_eV": 0.68, "direct_absorption_at_589_nm_per_μm": 36, "efficiency_of_an_ideal_solar_cell_0.5_μm_thick_by_direct_absorption_percent": 11.3}, "structure": {"cell": {"a": 4.251, "c": 6.806}, "sites": [["Bi", "1a", 0, 0, 0], ["Se", "1b", "1/3", "2/3", 0.2174], ["At", "1c", "2/3", "1/3", 0.6736]], "relaxed_in": "r²SCAN+rVV10", "starting_structure": "a guess, made by putting other elements into another crystal's structure, with its cell estimated from like compounds, by learned potentials and a fit to DFT's volumes"}, "ground_state": {"method": "r²SCAN+rVV10", "program": "dft", "energy_above_hull_meV_per_atom": 0, "magnetic_order": "none"}, "notes_on_the_results": {"notes": ["Every transition is moved up by 0.21 eV, which without the coupling would make the least direct gap 1.93 eV, as in HSE06. The coupling narrows r²SCAN's least direct gap by 1.43 eV, to 0.29 eV, which the shift makes 0.49 eV. It narrows r²SCAN's band gap by 1.35 eV, and the same change turns the 1.78 eV in HSE06 into 0.43 eV.", "Some polarisation reaches 1 per μm at 0.49 eV, and at 0.67 eV all of them do, a spread of 0.18 eV. By axis, it is first reached at 0.49 eV across c and 0.67 eV along c.", "Up to 7 eV, the mean ε₂, smoothed by 0.1 eV, has peaks of 13 at 0.7 eV, 15 at 2.8 eV and 13 at 4.1 eV.", "Light of 589 nm lies above the direct gap, so the index there is the real part of a complex one, which we haven't tested and which can change fast with the wavelength. The mean index doesn't rise from 656 nm to 486, where it is 4.10 and 3.53, so it has no Abbe number.", "Sunlight (AM1.5G) offers 66.8 mA/cm² above the band gap of 0.43 eV, of which a film 500 nm thick on a mirror, with no reflection at its front, absorbs 66.7 by direct transitions. With only the radiative loss of a perfect absorber with that gap, a film's efficiency would be 11.3%.", "Without the coupling, by the same functional and shift, absorption would reach 1 per μm at 1.93 eV, which is 0.15 eV above its band gap of 1.78 eV; at 589 nm the absorption would be 12 per μm and the index 4.57; a film's efficiency would be 22.1%.", "HSE06's own gap with the coupling is 0.32 eV, where this spectrum takes 0.43."]}, "run_times": {"this_property": ["r²SCAN single point, 2 runs (3 atoms): 7 s (108 k-points) and 18 s (450 k-points) on 4 vCPUs (Intel Xeon).", "r²SCAN single point with band energies, 4 runs (3 atoms, 108 k-points): from 6 s (bands at 15 k-points) to 15 s (bands at 41 k-points) on 4 vCPUs (Intel Xeon), summing to 42 s.", "HSE06 single point with band energies (3 atoms, 108 k-points, bands at 4 k-points): 27 s on 16 vCPUs (Intel Xeon).", "r²SCAN+SOC single point with band energies (3 atoms, 108 k-points, with a search for the band edges over many further k-points): 2.4 min on 4 vCPUs (Intel Xeon).", "r²SCAN+SOC single point with independent-particle optics (3 atoms, 450 k-points, 28,800-point k-mesh for the optics, 38 empty bands): 26 min on 32 vCPUs (Intel Xeon).", "r²SCAN single point with independent-particle optics (3 atoms, 450 k-points, 28,800-point k-mesh for the optics, 19 empty bands): 6.1 min on 16 vCPUs (Intel Xeon).", "r²SCAN single point with independent-particle optics (3 atoms, 196 k-points, 19 empty bands, k·p interpolation between the k-points): 2.3 min on 4 vCPUs (Intel Xeon).", "Together these used 16 vCPU-hours."]}}